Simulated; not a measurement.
{"kind": "the pinning of a ferroelectric domain wall by a point defect", "material": "AlN", "phase": "wurtzite (P6₃mc), whose non-polar parent has flat hexagonal layers. That phase is assumed, and needn't be the stable one, nor switch in practice", "condition": "on its own relaxed lattice", "wall": "180° wall on (21-30), an IDB* with a kink every 2½ cells, whose step moves those kinks", "defect": "Hf in place of Al, with a charge of +1", "site": "at (0.333, 0.667, 0) of the non-polar parent's cell", "method": "Plane-wave PAW DFT at 0 K, with no applied field and no zero-point energy, in our DFT code, whose builds are named with the runs below. The main method is r²SCAN+rVV10, on whose forces the structures were relaxed. The periodic cell has 216 sites and two walls, and is 27 Å long. Its vectors are held at the clean cell's, midway through a step. The defect repeats every 8.2 Å along the wall, one to 82 Å², and every energy is for that area. A uniform background balances its charge, with no correction. Its images make a charged sheet, whose field can attract a wall that is more polarisable than a domain. One wall was put at 8 places, 1.0 Å apart. At each, the defect began on its own site, wherever the switching had carried that, and its diffusion wasn't searched. Deep in a domain the defect lies 8.5 Å or more from either wall. Each time DFT relaxed it, the learned potential PET-MAD then relaxed 11 shaken copies, and DFT tried the lowest other forms that it found, and those from the wall's other places, if any. A wall's stated distance leaves out any slide or lean of under a fifth of a step. At its lowest place, the host's moves and any empty site count from a clean cell whose wall lies only about there, which can shift them by 0.1 Å or more. A climbing elastic band joins each place to the next. It began on the clean wall's path, and on another too where PET-MAD found a lower one from other orders of the moving rows. The values in r²SCAN, PBEsol, LDA and HSE06 are single points on the main method's structures, stretched to each one's own lattice, which tend to agree better than separate relaxations would. Our DFT code's energies are on a shifted 2×2×1 k-mesh, at a cutoff of 540 eV (510 in HSE06). Its search for lower electronic states was on for each of those points, which were closed shells, without spin.", "numerical_checks": "For 55 cases in AlN, GaN and ZnO, a cell of 1.5 or 2 times the area, with longer columns, changed 54 bindings by 0.012 eV on average (7% of their mean size, and 0.15 eV at most, though some under 0.04 eV rose by half or more), and one by 0.22 eV, or 46% (GaN's N vacancy with a charge of +3, which took another form in the wider cell). But the barrier through the defect, less the clean wall's, fell in 46 of the 47 that have one, on average by about 100% of its mean size, and in nine enough to change its sign. For three defects in PbTiO₃, at 2.25 times the area, those two changes were 27% and 87%. For six at HfO₂'s Pbca wall, at twice the area, they were 7% and 104%, and for a charged vacancy the second changed sign. At another of HfO₂'s (010) walls three bindings fell by 8 to 38%, most for a charged vacancy that had held the wall partway through a step. So barriers, and such bindings, hold only for the cell that is named. Other walls of fluorites, and the niobates, hadn't been compared so. In 16 cases VASP's bindings on the same structures differed by 4% on average. Three times as many shaken copies changed none of 15 defects in AlN, HfO₂ and PbTiO₃ by over 1 meV, but shakes can miss a lower form altogether. Only fluorites can have had such starts, and the method says if they did. ", "series": ["The 180° wall on (21-30), an IDB* with a kink every 2½ cells, whose step moves those kinks, in AlN, on its own relaxed lattice, with a defect at (0.333, 0.667, 0) of the non-polar parent's cell, in a supercell of 216 sites, changing the defect", "The 180° wall on (21-30), an IDB* with a kink every 2½ cells, whose step moves those kinks, in AlN, with Hf in place of Al, with a charge of +1, at (0.333, 0.667, 0) of the non-polar parent's cell, changing the biaxial strain", "The 180° wall on (21-30), an IDB* with a kink every 2½ cells, whose step moves those kinks, in AlN, with Hf in place of Al, with a charge of +1, at (0.333, 0.667, 0) of the non-polar parent's cell, changing the cell's width"], "lab_check": "No measured barrier or binding energy was found, nor any directly measured wall energy, so those are unchecked. The main method met five of six marks on walls' structure and gap, which were set beforehand. At GaN's (10-10) wall one domain's Ga layers lie 7.5 pm along c from the other's N layers, against a measured 8 ± 1 (7% less), and the wall expands by 4.7 pm, against 0 ± 4, which is the miss (1.7% of the planes' spacing; Labat et al., doi:10.1021/acsnano.5b03857). That plane is lower than (11-20), as is seen. The gap there is unchanged within 0.4%, where luminescence suggests a fall of 0.55% (arXiv:1607.04036). That met its mark only barely, so small changes of a gap shouldn't be trusted. In GaN with 31% Sc, the steps between facing columns are 2% larger for the metals, and 15% smaller for N, than those imaged in a film that its authors modelled at that share (arXiv:2312.08645).", "frame": "The wall lies in the xy plane, with the domain A above it and B below, and a step moves it upwards, so that B grows. From the non-polar parent, A's cations are shifted against its anions towards +x, and B's towards −x, and at a 90° wall both towards +z as well. A row is a line of atoms along x.", "meanings": "The binding energy is how far the lowest of the wall's places lies below the defect deep in the domain that it prefers. It's about zero or negative for a defect that repels the wall. The highest climb is the largest rise from any place to a later one as the wall passes, where steps beyond those calculated are taken to have the clean barrier.", "binding_energy_eV": {"r²SCAN+rVV10": 0.025, "r²SCAN": 0.02, "PBEsol": 0.046, "LDA": 0.047, "HSE06": 0.041}, "energy_deep_in_B_less_that_deep_in_A_eV": {"r²SCAN+rVV10": 0.0, "r²SCAN": 0.0, "PBEsol": 0.0, "LDA": 0.0, "HSE06": 0.0}, "clean_wall's_barrier_eV": {"r²SCAN+rVV10": 1.025, "r²SCAN": 1.027, "PBEsol": 0.94, "LDA": 0.976, "HSE06": 1.011}, "barrier_of_the_step_through_the_defect_upwards_and_downwards_eV": {"r²SCAN+rVV10": [0.751, 0.76], "r²SCAN": [0.759, 0.768], "PBEsol": [0.687, 0.695], "LDA": [0.711, 0.72], "HSE06": [0.733, 0.743]}, "highest_climb_to_pass_the_defect_upwards_and_downwards_eV": {"r²SCAN+rVV10": [1.081, 1.087], "r²SCAN": [1.078, 1.083], "PBEsol": [1.002, 1.019], "LDA": [1.044, 1.059], "HSE06": [1.076, 1.085]}, "agreement": "The methods agree on the sign of the defect's binding energy to the wall, and span 57% of the largest value. The methods agree on the sign of the barrier of the step through the defect, as the mean of its two directions, less the clean wall's, and span 9% of the largest value. The methods agree on the sign of the highest climb to pass the defect, in the harder direction, less the clean wall's barrier, and span 33% of the largest value.", "as_the_wall_passes": {"states": ["defect deep in A", "wall 3.4 Å below the defect", "top of band 1", "wall 2.4 Å below the defect", "top of band 2", "wall 1.4 Å below the defect", "top of band 3", "wall 0.3 Å below the defect", "top of band 4", "wall 0.7 Å above the defect", "top of band 5", "wall 1.7 Å above the defect", "top of band 6", "wall 2.7 Å above the defect", "top of band 7", "wall 3.7 Å above the defect", "defect deep in B"], "energies_eV": {"r²SCAN+rVV10": [0.0, -0.001, 1.061, 0.014, 1.029, -0.003, 1.033, -0.016, 0.735, -0.026, 0.975, -0.02, 1.055, 0.009, 1.023, -0.007, 0.0], "r²SCAN": [0.0, -0.002, 1.062, 0.013, 1.031, 0.004, 1.042, -0.009, 0.75, -0.018, 0.978, -0.02, 1.057, 0.008, 1.024, -0.007, 0.0], "PBEsol": [0.0, 0.002, 0.973, 0.006, 0.935, -0.016, 0.93, -0.037, 0.649, -0.046, 0.877, -0.031, 0.957, 0.0, 0.936, -0.005, 0.0], "LDA": [0.0, 0.002, 1.011, 0.009, 0.973, -0.018, 0.965, -0.039, 0.673, -0.047, 0.916, -0.029, 0.997, 0.002, 0.973, -0.005, 0.0], "HSE06": [0.0, 0.001, 1.044, 0.01, 1.008, -0.015, 1.006, -0.031, 0.702, -0.041, 0.95, -0.026, 1.035, 0.004, 1.005, -0.006, 0.0]}}, "in_r²SCAN+rVV10": {"clean_wall_energy_mJ_per_m2": 292, "single_domain": {"lattice_Å": {"a": 3.104, "c": 4.973}, "change_of_polarisation_as_the_wall_passes_by_Berry_phases_µC_per_cm2": 269.7}, "deep_in_A": {"Hf in place of Al": {"distances_to_the_nearest_counter_ions_Å": [2.02, 2.02, 2.02, 2.04, 2.93], "Bader_charge": 2.34}, "furthest_move_of_a_host_atom": "N, by 0.16 Å"}, "deep_in_B": {"Hf in place of Al": {"distances_to_the_nearest_counter_ions_Å": [2.02, 2.02, 2.02, 2.04, 2.93], "Bader_charge": 2.34}, "furthest_move_of_a_host_atom": "N, by 0.16 Å"}, "at_the_lowest_of_the_wall's_places": {"Hf in place of Al": {"distances_to_the_nearest_counter_ions_Å": [2.0, 2.02, 2.02, 2.08, 2.76], "Bader_charge": 2.35}, "furthest_move_of_a_host_atom": "N, by 0.19 Å"}}, "from_the_last_filled_level_to_the_first_empty_one_on_the_k-mesh_deep_in_A_deep_in_B_and_at_the_lowest_place_eV": {"about": "The charged sheet bends the bands across this cell, which can narrow these by 1 eV or more, and in a squat cell its images can widen them. So they're neither the crystal's gap nor a lone defect's level.", "r²SCAN+rVV10": [4.46, 4.46, 4.06], "HSE06": [5.31, 5.31, 4.92], "with_the_walls_and_no_defect": {"r²SCAN+rVV10": 5.59, "HSE06": 6.35}}, "structure_in_r²SCAN+rVV10": {"about": "The atoms within 3.9 Å of the defect at the lowest of the wall's places, in Å from it.", "atoms": ["Hf 0.000 0.000 0.000", "N 0.451 1.917 0.365", "N -0.079 -1.298 1.546", "N 0.463 -0.649 -1.857", "N -2.080 -0.013 0.002", "N 2.755 -0.009 -0.003", "Al -2.018 -1.250 1.471", "Al 2.359 -0.618 -1.766", "Al 2.384 1.809 0.350", "Al -0.191 2.987 -1.029", "Al -0.186 -2.393 -2.094", "Al -0.183 0.587 -3.128", "Al -2.684 1.742 0.326", "Al -2.685 -0.610 -1.705", "Al 0.511 -3.006 1.121", "Al 0.542 2.369 2.187", "Al 0.526 -0.621 3.190", "Al 2.975 -1.236 1.456", "N 0.398 -3.492 -0.702", "N 0.409 2.328 -2.698", "N -0.077 1.140 3.443", "N -2.074 2.914 -1.007", "N -2.077 0.565 -3.044", "N -2.075 -2.358 -2.035"]}, "run_times": ["r²SCAN+rVV10 relaxation of the unit cell in our DFT code, with starts or steps proposed by the learned potential PET-MAD, and its Berry phases (4 atoms): 26 s on 8 vCPUs (AMD EPYC).", "r²SCAN+rVV10 relaxations and elastic bands of a clean wall in our DFT code, with starts or steps proposed by the learned potential PET-MAD (108 atoms): 710 s on 8 vCPUs (AMD EPYC).", "r²SCAN+rVV10 single points in our DFT code, with a search for lower electronic states, 3 runs (108 to 216 atoms): 142 to 1,847 s each on 8 vCPUs (AMD EPYC).", "r²SCAN+rVV10 relaxations and elastic bands of the clean wall in the defect's cell, in our DFT code, with starts or steps proposed by the learned potential PET-MAD (216 atoms): 2,170 s on 16 vCPUs (AMD EPYC).", "r²SCAN+rVV10 relaxations of the defect with the wall at one place, in our DFT code, with starts or steps proposed by the learned potential PET-MAD, 10 runs (216 atoms): 133 to 176 s each on 8 vCPUs (AMD EPYC).", "r²SCAN+rVV10 relaxations in our DFT code, where the defect's forms at the wall's places differed, from each other's: 8 s on 8 vCPUs (AMD EPYC).", "r²SCAN+rVV10 elastic bands of one step of the wall, in our DFT code, with starts or steps proposed by the learned potential PET-MAD, 7 runs (216 atoms): 754 to 1,490 s each on 8 vCPUs (AMD EPYC).", "r²SCAN relaxation of the unit cell in our DFT code, with starts or steps proposed by the learned potential PET-MAD, and its Berry phases (4 atoms): 22 s on 8 vCPUs (AMD EPYC).", "r²SCAN single points in our DFT code, with a search for lower electronic states, 2 runs (216 atoms): 356 to 2,021 s each on 8 vCPUs (AMD EPYC).", "PBEsol relaxation of the unit cell in our DFT code, with starts or steps proposed by the learned potential PET-MAD, and its Berry phases (4 atoms): 20 s on 8 vCPUs (AMD EPYC).", "PBEsol single points in our DFT code, with a search for lower electronic states, 2 runs (216 atoms): 223 to 478 s each on 8 vCPUs (AMD EPYC).", "LDA relaxation of the unit cell in our DFT code, with starts or steps proposed by the learned potential PET-MAD, and its Berry phases (4 atoms): 17 s on 8 vCPUs (AMD EPYC).", "LDA single points in our DFT code, with a search for lower electronic states, 2 runs (216 atoms): 212 to 430 s each on 8 vCPUs (AMD EPYC).", "HSE06 relaxation of the unit cell in our DFT code, with starts or steps proposed by the learned potential PET-MAD (4 atoms): 19 s on 8 vCPUs (AMD EPYC).", "HSE06 single points in our DFT code, with a search for lower electronic states, 2 runs (216 atoms): 95 to 201 s each on one H200."]}